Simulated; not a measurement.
{"formula": "CsIn(HPO4)2", "space_group": "P-1", "property": "spin–orbit splittings at the band edges", "method": {"name": "r²SCAN with spin–orbit coupling", "program": "dft", "known_error": "In our tests on 11 semiconductors with no atom heavier than tellurium, r²SCAN's split-off energies were typically 5% under the measured ones (in Carrier and Wei, arXiv:cond-mat/0403409), while its gaps are usually too narrow, and its spin splittings have had only one test against measurement (Sakano et al., arXiv:1205.3005)."}, "notes": ["The bands, and so the gap, were made self-consistent with spin–orbit coupling, with no atom moved.", "The crystal has an inversion, which with time reversal keeps every level twofold, so no band's spins are split.", "Coordinates of k are in the reciprocal axes of the conventional cell.", "The remaining notes are on the crystal's structure and ground state.", "The gap in r²SCAN is typically 20 to 30% too narrow, by our tests."], "values": {"r²SCAN_gap_without_the_coupling_eV": 4.92, "r²SCAN_gap_with_the_coupling_eV": 4.93, "valence_top_at": "zone-boundary point k = (0, 0, 0.5)", "conduction_bottom_at": "Γ", "valence_spin_splitting_meV": 0, "valence_spin_splitting_coefficient_α_eV_Å": 0, "conduction_spin_splitting_meV": 0, "conduction_spin_splitting_coefficient_α_eV_Å": 0}, "structure": {"cell": {"a": 7.411, "b": 9.13, "c": 9.836, "alpha": 65.46, "beta": 70.35, "gamma": 69.65}, "sites": [["Cs", "1a", 0, 0, 0], ["Cs", "2i", 0.1313, 0.1674, 0.5301], ["In", "1h", 0.5, 0.5, 0.5], ["In", "2i", 0.2982, 0.2834, 0.0501], ["H", "2i", 0.1155, 0.7299, 0.7438], ["H", "2i", 0.2292, 0.5443, 0.2814], ["H", "2i", 0.4339, 0.958, 0.7728], ["P", "2i", 0.0453, 0.4479, 0.7752], ["P", "2i", 0.409, 0.8796, 0.2331], ["P", "2i", 0.4092, 0.6546, 0.7833], ["O", "2i", 0.0559, 0.3772, 0.2144], ["O", "2i", 0.0974, 0.3195, 0.9238], ["O", "2i", 0.1034, 0.6194, 0.2549], ["O", "2i", 0.223, 0.7843, 0.7192], ["O", "2i", 0.2183, 0.4593, 0.6373], ["O", "2i", 0.2453, 0.0418, 0.2113], ["O", "2i", 0.3361, 0.5271, 0.9306], ["O", "2i", 0.3466, 0.748, 0.3854], ["O", "2i", 0.4039, 0.0784, 0.7574], ["O", "2i", 0.4471, 0.419, 0.3399], ["O", "2i", 0.4616, 0.8209, 0.0978], ["O", "2i", 0.4923, 0.2367, 0.1946]], "relaxed_in": "r²SCAN", "starting_structure": "a calculated one from the Open Quantum Materials Database"}, "ground_state": {"method": "r²SCAN", "program": "dft", "energy_above_hull_meV_per_atom": 0, "magnetic_order": "none"}, "notes_on_the_results": {"notes": ["Without the coupling, neither edge is a threefold level that lies clear of the other bands, so no split-off energy is given."]}, "run_times": {"this_property": ["r²SCAN+SOC single point with band energies (42 atoms, 3×3×3 k-mesh, with a search for the band edges over many further k-points): 52 s on 16 vCPUs (AMD EPYC)."]}}